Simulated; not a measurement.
{"formula": "CuZn2GaTe4", "space_group": "I-42m", "property": "lattice thermal conductivity", "of": {"temperature_K": 600}, "method": {"name": "the phonons' Boltzmann equation with three-phonon, four-phonon and isotope scattering, and wave-like tunnelling between branches, on forces from r²SCAN+rVV10", "program": "The DFT code, phono3py 4.13 and FourPhonon 1.3, with our own scripts for the force constants", "known_error": "In our test of r²SCAN near 300 K on 44 crystals that are bonded in three dimensions, it lay typically 13% above single crystals' measured values and 50% above polycrystals', and one in ten was off by a factor of 2."}, "notes": ["The crystal is taken as perfectly ordered, and any mixing of its elements on one kind of site, as in a solid solution, would usually lower the conductivity, and greatly if their masses differ widely.", "The conductivity is a mean over directions, for the perfect lattice as it is at 0 K, whether or not that survives to this temperature.", "The force constants were fitted to the forces in 140 randomly displaced supercells, with Born charges found by perturbation theory with r²SCAN.", "The strongest bonds set the cubic forces' share, which says little of a loosely held atom.", "The carriers' medians are weighted by the heat that each mode carries, and that of the free path needn't be the product of the other two. These medians follow whichever modes still carry the heat, so more scattering can raise them.", "Branches are counted from the lowest at each wavevector.", "The phonons' mesh has 1,210 wavevectors, and a listed mode's share of the heat is that of all its equivalent wavevectors together. The modes nearest Γ also stand for the longer waves that the mesh misses, so their shares, and those of the lowest frequencies, depend on the mesh. The four-phonon rates are sampled at random, so the lifetime and share of a mode that is scattered mostly that way can be far off.", "Tunnelling between branches is in the conductivity, and is left out of the shares of the heat and of the medians.", "The grains' walls are taken to scatter every phonon. The values by axis within one grain have the bulk crystal's tunnelling.", "Wavevectors q are in the reciprocal axes of the conventional cell.", "The values leave out spin–orbit coupling.", "The remaining notes are on the crystal's structure and ground state.", "r²SCAN+rVV10 puts Cu's and Ag's filled d levels too high, so such a compound's gap is typically 0.6 to 1.1 eV too narrow, and can close.", "With spin–orbit coupling a gap in r²SCAN+rVV10 is usually too narrow, so it needn't be nearer the real one than the gap without."], "structure": {"cell": {"a": 6.041, "c": 12.051}, "sites": [["Cu", "2a", 0, 0, 0], ["Zn", "4d", 0, 0.5, 0.25], ["Ga", "2b", 0, 0, 0.5], ["Te", "8i", 0.245, 0.245, 0.1228]], "relaxed_in": "r²SCAN+rVV10", "starting_structure": "a calculated one from the Materials Project"}, "values": {"conductivity_W_per_m_K": 5.7, "conductivity_by_axis_W_per_m_K": {"a": 5.7, "b": 5.7, "c": 5.7}, "isotopically_pure_conductivity_W_per_m_K": 5.7, "conductivity_in_100_nm_grains_W_per_m_K": 3.0, "conductivity_by_axis_within_one_100_nm_grain_W_per_m_K": {"a": 3.1, "b": 3.1, "c": 2.9}, "frequency_below_which_heat_is_carried_in_100_nm_grains_cm-1": {"50%": 45, "90%": 92}, "percent_of_heat_by_the_lowest_three_branches_in_100_nm_grains": 62, "lattice_thermal_diffusivity_mm2_per_s": 3.8, "isochoric_heat_capacity_MJ_per_m3_K": 1.49, "heat_carriers": {"median_free_path_nm": 85, "median_speed_km_per_s": 2.1, "median_lifetime_ps": 40, "percent_of_heat_capacity_that_carries_half_the_heat": 0.99}, "frequency_below_which_heat_is_carried_cm-1": {"50%": 33, "90%": 75}, "percent_of_heat_by_frequency_cm-1": {"0 to 20": 22, "20 to 30": 22, "30 to 40": 18, "40 to 50": 14, "50 to 60": 6, "60 to 70": 6, "70 to 80": 4, "80 to 90": 3, "90 to 100": 2, "over 100": 4}, "percent_of_heat_by_branch": {"1": 30, "2": 26, "3": 22, "4": 2, "5": 2, "6": 4, "7 to 24": 14}, "modes_that_carry_the_most_heat": [{"branch": 3, "at": "q = (1/11, 0, 0)", "equivalent_wavevectors": 4, "frequency_cm-1": 18, "speed_km_per_s": 3.6, "lifetime_ps": 170, "percent_of_heat": 4.5}, {"branch": 3, "at": "q = (1/11, 0, 1/5)", "equivalent_wavevectors": 8, "frequency_cm-1": 30, "speed_km_per_s": 3.9, "lifetime_ps": 72, "percent_of_heat": 3.9}, {"branch": 1, "at": "q = (1/11, 0, 0)", "equivalent_wavevectors": 4, "frequency_cm-1": 12, "speed_km_per_s": 2.3, "lifetime_ps": 320, "percent_of_heat": 3.4}, {"branch": 3, "at": "q = (0, 0, 1/5)", "equivalent_wavevectors": 2, "frequency_cm-1": 20, "speed_km_per_s": 3.6, "lifetime_ps": 200, "percent_of_heat": 3.0}, {"branch": 1, "at": "q = (1/11, 0, 1/5)", "equivalent_wavevectors": 8, "frequency_cm-1": 12, "speed_km_per_s": 1.6, "lifetime_ps": 230, "percent_of_heat": 2.3}, {"branch": 2, "at": "q = (1/11, 0, 0)", "equivalent_wavevectors": 4, "frequency_cm-1": 12, "speed_km_per_s": 2.3, "lifetime_ps": 210, "percent_of_heat": 2.2}, {"branch": 2, "at": "q = (1/11, 0, 1/5)", "equivalent_wavevectors": 8, "frequency_cm-1": 18, "speed_km_per_s": 2.4, "lifetime_ps": 110, "percent_of_heat": 2.2}, {"branch": 3, "at": "q = (1/11, 1/11, 0)", "equivalent_wavevectors": 4, "frequency_cm-1": 28, "speed_km_per_s": 3.9, "lifetime_ps": 84, "percent_of_heat": 2.2}], "heat_capacity_weighted_anharmonic_linewidth_percent_of_frequency": 2.9, "that_linewidth_without_four_phonon_scattering_percent": 1.2, "cubic_forces_at_classical_thermal_displacements_percent_of_harmonic": 29, "four_phonon_percent_of_heat_carrying_phonons_scattering": 27, "tunnelling_percent_of_conductivity": 3}, "ground_state": {"method": "r²SCAN+rVV10", "program": "dft", "energy_above_hull_meV_per_atom": 5, "magnetic_order": "none"}, "notes_on_the_results": {"notes": ["The conductivity would be 42% higher without four-phonon scattering, and 1% lower in the relaxation-time approximation.", "Our own correction for the longest sound waves, which phono3py's mesh samples poorly, gives 12% of the conductivity.", "Tunnelling isn't calculated again for the mean values without four-phonon scattering, with one isotope of each element and in grains, but is held at 0.18 W/(m K).", "By the fitted force constants, the lowest optical mode at Γ is 56 cm⁻¹, moving the atoms mostly perpendicular to c, with 55% of its kinetic energy on Te, 23% on Zn and 16% on Cu; and the lowest mode of the waves that double the cell, at q = (1/2, 1/2, 0), is 41 cm⁻¹, moving the atoms mostly perpendicular to c, with 61% of its kinetic energy on Te and 39% on Zn.", "A separate calculation of its harmonic spectrum, by frozen waves, found no imaginary mode at its own wavevectors."]}, "run_times": {"this_property": ["Drawing of randomly displaced supercells: 1 s on 4 vCPUs (AMD EPYC).", "r²SCAN+rVV10 single point, 128 runs: from 8 s (32 atoms, 2×2×2 k-mesh) to 32 s (40 atoms, 9 k-points) on 16 vCPUs, summing to 29 min.", "r²SCAN+rVV10 single point, 16 runs (24 atoms, 9 k-points): 21 to 25 s each on 4 vCPUs (AMD EPYC), summing to 6.2 min.", "r²SCAN DFPT permittivity and Born charges with their ground state (8 atoms, 5×5×5 k-mesh, 8×8×8 k-mesh for the density and further k-points of its own for the field's response): 6.5 min on 4 vCPUs (AMD EPYC 7R43).", "phono3py and FourPhonon, phonon Boltzmann transport with three-phonon scattering and randomly sampled four-phonon processes, after a fit of force constants to given forces (8 atoms, 1,210 three-phonon q-points): 3.1 min on 16 vCPUs (AMD EPYC).", "Together these used 9.5 vCPU-hours."]}}